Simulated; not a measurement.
{"formula": "Mg5PtAg4", "space_group": "P4/mmm", "property": "Bader charges", "method": {"name": "r²SCAN, with Bader's analysis of the density", "program": "our DFT code", "known_error": "In our tests on over 100 crystals, our DFT code's and VASP's mean charges of an element differed by 0.01 e in the median, and by about 0.3 e at most, in perchlorates, where our DFT code's match a calculation with all the electrons."}, "notes": ["Sites are numbered by element in the order of the structure's list, and are given only where an element's atoms differ by 0.05 e or more.", "A Bader charge is not an oxidation state: in a salt it's usually smaller, and in an alloy it also counts how the atoms share the space.", "Our own script averages the atoms' charges, and gives any maximum of the density on a bond between two like atoms of a non-metal or metalloid to those atoms.", "Electrons between the atoms, as in an electride, count as an atom's unless the density has a maximum there.", "The values leave out spin–orbit coupling."], "structure": {"cell": {"a": 3.233, "c": 16.757}, "sites": [["Mg", "1a", 0, 0, 0], ["Mg", "2g", 0, 0, 0.2048], ["Mg", "2g", 0, 0, 0.4109], ["Pt", "1d", 0.5, 0.5, 0.5], ["Ag", "2h", 0.5, 0.5, 0.1019], ["Ag", "2h", 0.5, 0.5, 0.3073]], "relaxed_in": "r²SCAN", "starting_structure": "a calculated one from the Alexandria database"}, "values": {"mean_charges_e": {"Mg": 1.57, "Pt": -2.02, "Ag": -1.46}, "charges_of_unlike_sites_e": {"Mg1": 1.55, "Mg2": 1.55, "Mg3": 1.6, "Ag1": -1.54, "Ag2": -1.37}, "mean_basin_volumes_Å3": {"Mg": 6.0, "Pt": 29.3, "Ag": 29.0}}, "ground_state": {"method": "r²SCAN", "program": "our DFT code", "energy_above_hull_meV_per_atom": 12, "magnetic_order": "none"}, "run_times": {"this_property": ["Our DFT code, r²SCAN single point with Bader charges (10 atoms, 484 k-points): 22 s on 4 vCPUs (AMD EPYC)."]}}